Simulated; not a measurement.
{"formula": "SrLaAl3O7", "space_group": "Cmm2", "property": "phonon spectrum", "method": {"name": "harmonic phonons by finite displacements in r²SCAN", "program": "The DFT code for the forces and phonopy 4.13 for the interpolation, with our own scripts for the force constants and sums", "known_error": "In our tests of r²SCAN on insulators without moments, the highest optical frequency at Γ, without any longitudinal shift, was typically 1.3% from the measured one (91 crystals) and the entropy at 298 K 1.2% (62), with nine in ten within about 6 and 4%, but one soft polar mode was 30% too low."}, "notes": ["The force constants are from frozen waves at 6 distinct wavevectors, on a superlattice that is at least 10 Å across.", "The LO–TO splitting is from Born charges and ε∞ found by perturbation theory with r²SCAN.", "The optical frequencies at Γ are without the shift of the longitudinal modes.", "The sums over the modes are given whether or not the crystal survives to each temperature, and leave out anharmonicity and thermal expansion.", "An instability between the calculated wavevectors could be missed, as could a weak one to a uniform strain.", "The Debye temperature is that of a Debye spectrum with the same mean frequency, and can lie far from the usual one, which rests on the sound waves.", "The dispersion's lines are in the reciprocal axes of the conventional cell, and run from Γ up to the wave that doubles the primitive cell. A point with * is interpolated, which is least sure for the lowest branches, and can make a real mode imaginary. At ζ = 0 the longitudinal modes have their shift for that direction.", "Wavevectors q are in the reciprocal axes of the conventional cell.", "The remaining notes are on the crystal's structure and ground state.", "The gap in r²SCAN is typically 20 to 30% too narrow, by our tests."], "structure": {"cell": {"a": 11.126, "b": 11.202, "c": 5.23}, "sites": [["Sr", "4d", 0.161, 0, 0], ["La", "4e", 0, 0.3363, 0.0176], ["Al", "4c", 0.25, 0.25, 0.5092], ["Al", "4d", 0.357, 0, 0.547], ["Al", "4e", 0, 0.1431, 0.4715], ["O", "2a", 0, 0, 0.3463], ["O", "2b", 0, 0.5, 0.6904], ["O", "4d", 0.3664, 0, 0.215], ["O", "4e", 0, 0.1496, 0.8021], ["O", "8f", 0.1238, 0.2134, 0.3189], ["O", "8f", 0.2082, 0.3742, 0.6951]], "relaxed_in": "r²SCAN", "starting_structure": "a calculated one from the Materials Project"}, "values": {"has_imaginary_modes": false, "highest_frequency_cm-1": 960, "optical_frequencies_at_gamma_cm-1": [68, 79, 91, 92, 121, 124, 126, 144, 149, 151, 177, 179, 188, 190, 200, 204, 204, 211, 219, 224, 229, 240, 248, 257, 265, 278, 282, 290, 296, 304, 317, 331, 335, 353, 355, 373, 383, 386, 391, 420, 420, 424, 480, 493, 496, 544, 584, 588, 593, 597, 600, 632, 632, 664, 669, 748, 752, 754, 763, 769, 778, 788, 796, 801, 815, 834, 843, 889, 937], "highest_longitudinal_frequency_at_gamma_cm-1": 960, "frequencies_at_zone_boundary_cm-1": {"q = (1/2, 1/2, 0)": [58, 59, 69, 76, 92, 97, 105, 109, 120, 126, 147, 153, 159, 161, 175, 183, 194, 195, 200, 205, 227, 230, 238, 239, 248, 249, 264, 265, 278, 279, 289, 291, 310, 312, 313, 318, 332, 340, 381, 388, 400, 412, 433, 434, 471, 474, 488, 496, 564, 571, 585, 586, 613, 615, 639, 643, 646, 660, 746, 756, 759, 765, 766, 780, 793, 797, 825, 837, 846, 853, 888, 949], "q = (0, 0, 1/2)": [75, 77, 77, 95, 103, 104, 107, 111, 112, 128, 128, 147, 152, 156, 160, 163, 164, 180, 183, 186, 209, 230, 234, 240, 241, 253, 256, 261, 266, 270, 291, 297, 312, 316, 317, 319, 345, 363, 377, 379, 386, 391, 430, 438, 461, 466, 484, 491, 541, 580, 587, 587, 598, 609, 625, 651, 654, 672, 751, 770, 775, 783, 789, 789, 795, 806, 807, 825, 830, 877, 894, 926], "q = (1, 0, 1/2)": [76, 79, 85, 87, 92, 95, 114, 116, 124, 129, 130, 139, 150, 161, 168, 168, 176, 177, 214, 218, 218, 222, 224, 225, 226, 236, 253, 261, 261, 270, 288, 294, 298, 305, 308, 320, 325, 385, 388, 393, 413, 414, 440, 450, 452, 453, 453, 454, 546, 557, 580, 581, 620, 635, 641, 648, 656, 660, 751, 773, 778, 786, 788, 796, 802, 807, 822, 830, 844, 851, 864, 925], "q = (1/2, 1/2, 1/2)": [79, 81, 94, 94, 97, 105, 106, 114, 126, 129, 144, 145, 148, 149, 156, 157, 180, 180, 200, 202, 208, 213, 224, 226, 255, 256, 261, 265, 273, 275, 277, 281, 291, 295, 314, 324, 352, 362, 376, 385, 391, 398, 450, 451, 453, 461, 470, 472, 561, 566, 585, 585, 601, 612, 634, 645, 658, 669, 760, 762, 772, 781, 789, 792, 800, 816, 825, 829, 846, 851, 872, 926], "q = (1, 0, 0)": [80, 81, 83, 88, 89, 92, 101, 104, 120, 128, 135, 139, 155, 161, 165, 171, 182, 186, 211, 219, 223, 232, 236, 240, 259, 259, 271, 272, 275, 278, 283, 287, 307, 310, 314, 316, 323, 341, 386, 389, 409, 415, 435, 450, 457, 459, 477, 489, 558, 581, 583, 588, 622, 623, 634, 639, 650, 667, 739, 751, 754, 758, 778, 781, 788, 794, 833, 842, 842, 873, 876, 941]}, "dispersion_cm-1": {"(ζ, 0, 0)": {"ζ = 0": [0, 0, 0, 68, 79, 91, 92, 121, 124, 133, 149, 151, 165, 177, 179, 188, 190, 200, 204, 211, 211, 219, 224, 229, 245, 248, 264, 265, 278, 282, 296, 296, 304, 317, 334, 335, 353, 355, 383, 386, 391, 419, 420, 424, 453, 480, 493, 497, 544, 584, 591, 593, 597, 600, 632, 632, 664, 669, 749, 754, 763, 769, 776, 778, 787, 801, 815, 834, 843, 865, 892, 937], "ζ = 1/2*": [49, 49, 72, 74, 84, 99, 100, 111, 124, 127, 142, 154, 155, 174, 179, 183, 189, 194, 199, 205, 214, 223, 235, 240, 246, 248, 265, 266, 277, 280, 285, 299, 315, 322, 327, 328, 332, 345, 350, 380, 419, 420, 424, 447, 456, 470, 489, 491, 564, 569, 582, 591, 608, 623, 629, 635, 658, 666, 744, 757, 758, 763, 776, 781, 788, 796, 825, 836, 842, 867, 888, 939], "ζ = 1": [80, 81, 83, 88, 89, 92, 101, 104, 120, 128, 135, 139, 155, 161, 165, 171, 182, 186, 211, 219, 223, 232, 236, 240, 259, 259, 271, 272, 275, 278, 283, 287, 307, 310, 314, 316, 323, 341, 386, 389, 409, 415, 435, 450, 457, 459, 477, 489, 558, 581, 583, 588, 622, 623, 634, 639, 650, 667, 739, 751, 754, 758, 778, 781, 788, 794, 833, 842, 842, 873, 876, 941]}, "(0, ζ, 0)": {"ζ = 0": [0, 0, 0, 68, 80, 91, 92, 121, 126, 139, 144, 149, 161, 177, 181, 188, 190, 200, 204, 204, 214, 219, 224, 240, 247, 248, 257, 265, 282, 289, 290, 296, 304, 317, 331, 335, 353, 365, 373, 383, 391, 417, 420, 424, 460, 480, 496, 502, 544, 584, 587, 593, 600, 609, 632, 632, 664, 669, 748, 752, 754, 763, 769, 778, 796, 800, 815, 834, 843, 854, 889, 960], "ζ = 1/2*": [52, 52, 72, 83, 86, 98, 104, 105, 124, 128, 141, 149, 150, 169, 178, 183, 191, 193, 201, 211, 215, 232, 232, 241, 246, 252, 255, 271, 277, 279, 296, 297, 303, 322, 324, 332, 334, 338, 359, 380, 419, 422, 425, 435, 457, 475, 488, 495, 552, 581, 587, 593, 606, 628, 633, 639, 645, 665, 745, 751, 757, 759, 772, 779, 793, 796, 825, 838, 847, 857, 883, 953], "ζ = 1": [80, 81, 83, 88, 89, 92, 101, 104, 120, 128, 135, 139, 155, 161, 165, 171, 182, 186, 211, 219, 223, 232, 236, 240, 259, 259, 271, 272, 275, 278, 283, 287, 307, 310, 314, 316, 323, 341, 386, 389, 409, 415, 435, 450, 457, 459, 477, 489, 558, 581, 583, 588, 622, 623, 634, 639, 650, 667, 739, 751, 754, 758, 778, 781, 788, 794, 833, 842, 842, 873, 876, 941]}, "(0, 0, ζ)": {"ζ = 0": [0, 0, 0, 68, 79, 91, 92, 122, 124, 126, 144, 149, 151, 177, 179, 190, 194, 200, 204, 211, 219, 224, 229, 240, 242, 248, 257, 266, 278, 288, 290, 304, 316, 317, 331, 336, 355, 356, 373, 383, 386, 391, 420, 420, 426, 480, 493, 496, 544, 587, 587, 593, 597, 608, 632, 632, 664, 678, 748, 752, 763, 765, 769, 787, 796, 801, 815, 834, 843, 889, 890, 937], "ζ = 1/4*": [50, 51, 70, 91, 98, 99, 100, 117, 117, 117, 140, 144, 153, 171, 171, 172, 172, 182, 194, 196, 225, 226, 232, 234, 239, 252, 257, 264, 271, 285, 291, 303, 308, 318, 326, 328, 350, 360, 375, 381, 385, 391, 425, 428, 437, 479, 489, 493, 542, 583, 587, 592, 594, 609, 628, 642, 659, 675, 751, 763, 770, 776, 776, 788, 795, 802, 811, 830, 837, 884, 892, 932], "ζ = 1/2": [75, 77, 77, 95, 103, 104, 107, 111, 112, 128, 128, 147, 152, 156, 160, 163, 164, 180, 183, 186, 209, 230, 234, 240, 241, 253, 256, 261, 266, 270, 291, 297, 312, 316, 317, 319, 345, 363, 377, 379, 386, 391, 430, 438, 461, 466, 484, 491, 541, 580, 587, 587, 598, 609, 625, 651, 654, 672, 751, 770, 775, 783, 789, 789, 795, 806, 807, 825, 830, 877, 894, 926]}}, "density_of_states": {"bin_width_cm-1": 50, "percent_of_modes": [0, 7, 9, 10, 9, 10, 7, 4, 5, 5, 0, 5, 5, 3, 0, 10, 5, 3, 1, 0]}, "mean_frequency_cm-1": 410, "mean_frequency_by_element_cm-1": {"Sr": 135, "La": 131, "Al": 488, "O": 456}, "debye_temperature_of_the_mean_frequency_K": 786, "widest_gap_cm-1": 61, "branch_groups": [{"branches": 48, "range_cm-1": [0, 502], "kinetic_energy_percent": {"O": 56, "Al": 20, "Sr": 12, "La": 12}}, {"branches": 10, "range_cm-1": [541, 678], "kinetic_energy_percent": {"O": 56, "Al": 44}}, {"branches": 13, "range_cm-1": [739, 894], "kinetic_energy_percent": {"O": 69, "Al": 31}}, {"branches": 1, "range_cm-1": [925, 960], "kinetic_energy_percent": {"O": 77, "Al": 23}}], "zero_point_energy_meV_per_atom": 76.2, "vibrational_free_energy_meV_per_atom": {"50 K": 76, "100 K": 75, "200 K": 66, "298 K": 51, "600 K": -30, "1000 K": -192}, "vibrational_entropy_J_per_K_mol_atoms": {"50 K": 1.2, "100 K": 4.6, "200 K": 11.9, "298 K": 18.2, "600 K": 32.5, "1000 K": 44.4}, "isochoric_heat_capacity_J_per_K_mol_atoms": {"50 K": 2.8, "100 K": 7.4, "200 K": 13.9, "298 K": 17.8, "600 K": 22.5, "1000 K": 24.0}, "isochoric_specific_heat_at_298_K_J_per_g_K": 0.509, "mean_on_site_force_constant_N_per_m": {"Sr": 115, "La": 187, "Al": 470, "O": 251}, "rms_displacement_along_one_axis_at_298_K_Å": {"Sr": 0.084, "La": 0.075, "Al": 0.068, "O": 0.088}, "rms_displacement_along_one_axis_at_0_K_Å": {"Sr": 0.041, "La": 0.034, "Al": 0.043, "O": 0.058}, "rms_displacement_by_axis_at_298_K_Å": {"Sr": {"a": 0.071, "b": 0.097, "c": 0.082}, "La": {"a": 0.087, "b": 0.062, "c": 0.073}, "Al": {"a": 0.068, "b": 0.067, "c": 0.068}, "O": {"a": 0.093, "b": 0.091, "c": 0.081}}}, "ground_state": {"method": "r²SCAN", "program": "dft", "energy_above_hull_meV_per_atom": 2, "magnetic_order": "none"}, "notes_on_the_results": {"notes": ["The zone's boundary is listed only where a wave doubles the cell. The softest mode there has 44% of its kinetic energy on La, 26% on O, 18% on Sr and 12% on Al. O moves furthest."]}, "run_times": {"this_property": ["r²SCAN single point, 43 runs (24 atoms, 32 k-points): 17 to 30 s each on 4 vCPUs (AMD EPYC), summing to 16 min.", "r²SCAN single point, 139 runs (48 atoms, 16 k-points): 11 to 31 s each on 16 vCPUs, summing to 40 min.", "r²SCAN DFPT permittivity and Born charges with their ground state (24 atoms, 24 k-points, further k-points of its own for the field's response): 33 s on 4 vCPUs (Intel Xeon 6975P-C).", "phonopy, phonon spectrum and thermal properties from given force constants (24 atoms): 4 s on 4 vCPUs (AMD EPYC).", "phonopy, phonon density of states from given force constants (24 atoms): 3 s on 4 vCPUs (AMD EPYC).", "phonopy, phonon dispersion from given force constants (24 atoms): 1 s on 4 vCPUs (AMD EPYC).", "Together these used 12 vCPU-hours."]}}